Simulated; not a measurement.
{"material": "amorphous Nb₀.₈Zr₀.₂O₂.₄ on monolayer WSe₂", "family": "amorphous insulators on monolayer channels", "design": {"channel": "WSe2", "host": "Nb", "guest": "Zr", "share": 0.2, "nitrogen": 0}, "what": "one periodic stack of amorphous Nb₀.₈Zr₀.₂O₂.₄ and monolayer WSe₂, with two interfaces", "formula": "Nb28W12Zr7H8O88Se24", "method": "A stack is periodic, with one perfect trigonal prismatic sheet of 12 formula units between the two faces of a film of the insulator. The film was melted and quenched alone by the learned potential PET-MAD, with every mass set to 25 u, and four hydrogens on each face, which extra anions balance (two H₂O in an oxide). Restraints kept it within 21 Å, the anions apart, and each hydrogen on an anion near its face. That potential, with D3's dispersion, laid the sheet on the film and set the stack's height. Then r²SCAN+rVV10 relaxed its atoms for up to about eight steps at Γ, and r²SCAN at one other k-point lined up the sheet and the film's middle by the potentials at their atoms. The insulator's edges are medians over 6 cells of the glass alone, which PET-MAD quenched and r²SCAN relaxed. They are from PBE0 with 1/ε∞ of exact exchange, in one snapshot of PET-MAD's zero-point and 300 K vibrations. The sheet is cut from the 2H crystal, as r²SCAN+rVV10 relaxes that. Its edges are the free sheet's in HSE06, each moved as spin–orbit coupling moves r²SCAN's. The code is our DFT code, but for the crystal, the spin–orbit shifts and the glass's ε∞, which are VASP's.", "check_against_measurements": {"summary": "This method failed its check, against 20 barriers for holes by photoemission on MoS₂ and WS₂ of one or more layers. A change of insulator was 1.31 eV off (root mean square), where 0.5 was allowed and predicting no change gives 1.28. The values were 1.0 eV off, and the worst, one each of TiO₂ and ZnO, 2.5 eV. Three changes of channel on silica were 0.95 eV off, against 0.57. Six conduction edges by internal photoemission were from 0.4 eV too low to 1.4 eV too high. These figures are from before hydrogen was tethered to the anions in the melt. The channel's gap, which the barrier for electrons subtracts, is unchecked, as are the density, the permittivity and the bonds.", "properties": {}}, "caveats": ["The barriers rest on the dipoles of the film's faces, which the potential and the assumed amount of hydrogen set, and the standard errors leave that out. The potential feels no long-range field, and nothing keeps a film unpolarised. So a stack's barriers are for the film's middle, between faces whose own can differ by 2 eV. An insulator that is grown on a sheet may meet it quite differently, and its screening of the sheet's gap isn't included.", "A stack has a gap if r²SCAN gives it over 0.3 eV at its one k-point. The others are averaged in, and the mean is unsound if they are the majority.", "By our own rule, a cell is partly crystallised if its cations' strongest Bragg peak is over half a perfect crystal's. Glassy ones have 0.15 to 0.4 of it, and some lie between.", "The hybrid's gaps of these glasses can miss those of real films by about 2 eV either way. Silica's is 9.9 eV against a measured 8.9 (Afanas'ev and Stesmans, 2000).", "The quick quench leaves defects in some films, such as molecules of water, or silicon with under four anions."], "this_stack": {"electron_barrier_ev": -0.419, "hole_barrier_ev": 3.777, "r2scan_gap_at_one_k_point_ev": 1.06}, "mean_of_all_stacks": {"electron_barrier_ev": -0.336, "hole_barrier_ev": 3.692, "percent_with_a_gap": 93.75}, "partly_crystallised": false, "strongest_bragg_peak_of_the_cations": 0.208, "closest_pair_across_without_hydrogen": {"atoms": "Se–O", "angstrom": 3.13}, "hydrogens_on_no_anion": 0, "oxygens_with_two_or_more_hydrogens": 0, "quench_ps": 14.1, "structure_from_learned_potential": {"lattice_angstrom": [[11.424, 0.0, 0.0], [-5.712, 9.894, 0.0], [0.0, 0.0, 27.598]], "sites_fractional": [["W", 0.157, 0.6689, 0.0598], ["Se", 0.8217, 0.335, 0.0005], ["Se", 0.8228, 0.3355, 0.1205], ["W", 0.3242, 0.0017, 0.0593], ["Se", 0.99, 0.668, 0.9996], ["Se", 0.9899, 0.6691, 0.12], ["W", 0.1576, 0.169, 0.059], ["Se", 0.8234, 0.8354, 0.9993], ["Se", 0.8228, 0.8347, 0.1197], ["W", 0.323, 0.5022, 0.0593], ["Se", 0.9895, 0.169, 0.9996], ["Se", 0.9903, 0.169, 0.1192], ["W", 0.4892, 0.8351, 0.0595], ["Se", 0.1559, 0.5021, 0.9994], ["Se", 0.1572, 0.5024, 0.1201], ["W", 0.4897, 0.3349, 0.0591], ["Se", 0.1571, 0.0016, 0.9991], ["Se", 0.1577, 0.0022, 0.119], ["W", 0.656, 0.6689, 0.0593], ["Se", 0.3235, 0.3357, 0.9988], ["Se", 0.3231, 0.3352, 0.1191], ["W", 0.8225, 0.0013, 0.0596], ["Se", 0.4898, 0.6689, 0.999], ["Se", 0.4893, 0.6683, 0.1194], ["W", 0.6559, 0.1681, 0.0602], ["Se", 0.3231, 0.8347, 0.9991], ["Se", 0.3236, 0.8357, 0.1202], ["W", 0.823, 0.5019, 0.06], ["Se", 0.4909, 0.1685, 0.9991], ["Se", 0.4892, 0.169, 0.12], ["W", 0.9901, 0.8352, 0.0595], ["Se", 0.6571, 0.5023, 0.9991], ["Se", 0.6556, 0.5024, 0.1192], ["W", 0.9896, 0.3364, 0.0599], ["Se", 0.6566, 0.0023, 0.9996], ["Se", 0.6562, 0.0009, 0.1202], ["Nb", 0.5594, 0.5457, 0.3621], ["Zr", 0.8277, 0.7159, 0.6049], ["O", 0.3654, 0.4096, 0.5122], ["O", 0.2085, 0.1285, 0.3956], ["O", 0.8479, 0.8028, 0.5256], ["O", 0.5225, 0.8724, 0.5527], ["O", 0.7335, 0.5236, 0.5762], ["O", 0.6689, 0.0283, 0.6244], ["Nb", 0.105, 0.2935, 0.6486], ["Nb", 0.1693, 0.8507, 0.5753], ["O", 0.1135, 0.6356, 0.7159], ["Nb", 0.0009, 0.7036, 0.7238], ["O", 0.1602, 0.4676, 0.5301], ["O", 0.6414, 0.7168, 0.5781], ["O", 0.7129, 0.8573, 0.4536], ["Nb", 0.9245, 0.3313, 0.8339], ["O", 0.2371, 0.7117, 0.5653], ["Zr", 0.1472, 0.9695, 0.4451], ["O", 0.5329, 0.1358, 0.6393], ["O", 0.0395, 0.9069, 0.584], ["O", 0.7928, 0.9948, 0.5349], ["Nb", 0.4768, 0.9621, 0.6086], ["Zr", 0.3724, 0.1696, 0.6514], ["Nb", 0.66, 0.175, 0.7448], ["O", 0.6873, 0.6438, 0.661], ["O", 0.976, 0.9684, 0.3312], ["O", 0.3114, 0.0957, 0.7184], ["Zr", 0.2091, 0.5283, 0.7526], ["O", 0.4479, 0.7042, 0.4883], ["O", 0.058, 0.4771, 0.8016], ["Nb", 0.6679, 0.8978, 0.393], ["O", 0.0143, 0.6672, 0.5861], ["O", 0.9945, 0.8088, 0.2769], ["O", 0.1034, 0.3613, 0.7082], ["O", 0.7281, 0.6266, 0.3983], ["O", 0.9991, 0.2196, 0.8312], ["O", 0.9494, 0.835, 0.4232], ["Zr", 0.8729, 0.7598, 0.3428], ["O", 0.0734, 0.0511, 0.498], ["O", 0.4157, 0.6101, 0.7016], ["Nb", 0.8018, 0.7032, 0.4644], ["O", 0.1839, 0.4587, 0.6175], ["O", 0.7245, 0.3124, 0.6918], ["O", 0.9354, 0.4108, 0.625], ["O", 0.5933, 0.2848, 0.775], ["O", 0.4568, 0.1576, 0.3864], ["O", 0.7649, 0.1927, 0.7979], ["O", 0.8682, 0.3252, 0.3374], ["O", 0.9419, 0.4481, 0.5253], ["Nb", 0.6966, 0.462, 0.8], ["Nb", 0.3343, 0.1882, 0.3469], ["Nb", 0.0945, 0.4515, 0.4671], ["Nb", 0.1382, 0.064, 0.733], ["O", 0.5954, 0.527, 0.7573], ["O", 0.4743, 0.4261, 0.418], ["O", 0.1584, 0.1576, 0.7855], ["O", 0.2763, 0.9445, 0.6311], ["O", 0.4709, 0.3697, 0.3272], ["O", 0.9472, 0.0183, 0.7115], ["Nb", 0.0752, 0.5255, 0.5787], ["O", 0.172, 0.8649, 0.5043], ["O", 0.8544, 0.5897, 0.7636], ["O", 0.6984, 0.2643, 0.4292], ["Nb", 0.5634, 0.5212, 0.2516], ["O", 0.505, 0.8741, 0.3639], ["O", 0.8507, 0.9188, 0.6192], ["Nb", 0.1018, 0.0264, 0.2837], ["Nb", 0.5104, 0.1635, 0.451], ["Nb", 0.7686, 0.2386, 0.6378], ["O", 0.8065, 0.4184, 0.8371], ["O", 0.0763, 0.8778, 0.7516], ["O", 0.3344, 0.1851, 0.5824], ["Nb", 0.1195, 0.6719, 0.3912], ["Nb", 0.8044, 0.9913, 0.674], ["Zr", 0.2592, 0.2165, 0.5269], ["O", 0.7204, 0.2666, 0.5744], ["O", 0.778, 0.0824, 0.3888], ["O", 0.5873, 0.3098, 0.501], ["O", 0.4829, 0.9928, 0.4626], ["O", 0.8312, 0.5674, 0.4817], ["Nb", 0.9547, 0.0121, 0.5546], ["O", 0.2455, 0.4625, 0.4355], ["O", 0.9861, 0.4859, 0.4176], ["O", 0.2259, 0.6402, 0.3476], ["O", 0.616, 0.6261, 0.4874], ["O", 0.2682, 0.0328, 0.3061], ["O", 0.377, 0.9673, 0.5527], ["O", 0.9381, 0.3451, 0.9029], ["O", 0.9398, 0.7274, 0.666], ["O", 0.0922, 0.1888, 0.5723], ["Nb", 0.4709, 0.81, 0.7172], ["O", 0.4036, 0.7835, 0.2678], ["O", 0.3798, 0.4075, 0.2309], ["O", 0.6261, 0.6499, 0.2095], ["O", 0.9784, 0.2743, 0.448], ["O", 0.9781, 0.6636, 0.3564], ["O", 0.5217, 0.9943, 0.7388], ["O", 0.4944, 0.6505, 0.3957], ["Nb", 0.7515, 0.415, 0.5324], ["O", 0.2025, 0.8574, 0.4039], ["O", 0.0494, 0.0449, 0.2195], ["O", 0.6563, 0.8543, 0.7103], ["O", 0.4637, 0.3696, 0.6688], ["O", 0.4744, 0.5951, 0.3056], ["Nb", 0.8503, 0.2779, 0.3974], ["O", 0.2011, 0.2088, 0.3011], ["O", 0.6449, 0.4152, 0.233], ["Nb", 0.4084, 0.7188, 0.323], ["O", 0.2916, 0.4415, 0.7868], ["O", 0.7018, 0.6002, 0.3085], ["O", 0.9174, 0.1784, 0.6346], ["O", 0.3539, 0.7289, 0.7673], ["O", 0.4088, 0.8209, 0.6554], ["O", 0.7252, 0.8239, 0.348], ["O", 0.6248, 0.5059, 0.855], ["O", 0.3341, 0.1343, 0.4756], ["O", 0.7755, 0.133, 0.704], ["Nb", 0.4256, 0.5286, 0.4598], ["Zr", 0.3513, 0.8156, 0.5016], ["O", 0.1956, 0.6632, 0.4579], ["Nb", 0.6348, 0.8032, 0.5254], ["O", 0.1848, 0.1856, 0.6681], ["Nb", 0.5372, 0.5388, 0.6966], ["H", 0.0223, 0.7473, 0.265], ["H", 0.0749, 0.1267, 0.2019], ["H", 0.6905, 0.3883, 0.2559], ["H", 0.3132, 0.3443, 0.2536], ["H", 0.9707, 0.2932, 0.9199], ["H", 0.0557, 0.186, 0.8158], ["H", 0.6492, 0.492, 0.887], ["H", 0.2719, 0.3506, 0.7942]]}, "structure_after_r2scan": {"lattice_angstrom": [[11.424, 0.0, 0.0], [-5.712, 9.894, 0.0], [0.0, 0.0, 27.598]], "sites_fractional": [["W", 0.1276, 0.6629, 0.0575], ["Se", 0.793, 0.3289, 0.9971], ["Se", 0.7939, 0.3294, 0.1182], ["W", 0.2946, 0.9956, 0.057], ["Se", 0.9606, 0.6618, 0.9967], ["Se", 0.9601, 0.6628, 0.1179], ["W", 0.1282, 0.1624, 0.0567], ["Se", 0.7939, 0.8291, 0.9962], ["Se", 0.7942, 0.8292, 0.1176], ["W", 0.2944, 0.4957, 0.0574], ["Se", 0.9609, 0.1628, 0.997], ["Se", 0.9609, 0.1623, 0.1172], ["W", 0.4604, 0.8286, 0.0573], ["Se", 0.1283, 0.497, 0.9972], ["Se", 0.1278, 0.4961, 0.118], ["W", 0.46, 0.3284, 0.0568], ["Se", 0.1277, 0.9953, 0.9964], ["Se", 0.1276, 0.9951, 0.1171], ["W", 0.6274, 0.6632, 0.057], ["Se", 0.2941, 0.3294, 0.9963], ["Se", 0.2936, 0.3281, 0.1176], ["W", 0.7936, 0.995, 0.057], ["Se", 0.4603, 0.6623, 0.9966], ["Se", 0.4609, 0.6622, 0.1179], ["W", 0.6274, 0.1624, 0.0576], ["Se", 0.294, 0.8285, 0.9967], ["Se", 0.2945, 0.8294, 0.1179], ["W", 0.7939, 0.4955, 0.0574], ["Se", 0.4613, 0.1621, 0.9966], ["Se", 0.4603, 0.1626, 0.1178], ["W", 0.9602, 0.8289, 0.0568], ["Se", 0.6276, 0.4958, 0.9966], ["Se", 0.6264, 0.4957, 0.1169], ["W", 0.9606, 0.33, 0.0574], ["Se", 0.6269, 0.9957, 0.9968], ["Se", 0.6275, 0.9951, 0.1178], ["Nb", 0.5672, 0.5504, 0.3607], ["Zr", 0.8324, 0.7096, 0.6051], ["O", 0.3661, 0.4098, 0.5122], ["O", 0.2263, 0.1318, 0.3979], ["O", 0.8497, 0.7988, 0.5269], ["O", 0.5261, 0.8703, 0.5541], ["O", 0.7462, 0.5166, 0.5754], ["O", 0.6704, 0.0209, 0.6254], ["Nb", 0.106, 0.2926, 0.6473], ["Nb", 0.178, 0.8536, 0.5761], ["O", 0.1226, 0.6305, 0.7125], ["Nb", 0.0137, 0.7029, 0.7224], ["O", 0.1807, 0.4859, 0.5313], ["O", 0.6402, 0.7084, 0.5783], ["O", 0.7201, 0.8482, 0.4551], ["Nb", 0.9454, 0.3374, 0.8345], ["O", 0.2498, 0.7207, 0.5679], ["Zr", 0.1536, 0.9692, 0.4458], ["O", 0.5407, 0.137, 0.6348], ["O", 0.0422, 0.9039, 0.585], ["O", 0.797, 0.9913, 0.5361], ["Nb", 0.4788, 0.9568, 0.6088], ["Zr", 0.3851, 0.178, 0.651], ["Nb", 0.6762, 0.1811, 0.7449], ["O", 0.6934, 0.6441, 0.6608], ["O", 0.0032, 0.9777, 0.3372], ["O", 0.3249, 0.0997, 0.7168], ["Zr", 0.2207, 0.5266, 0.7492], ["O", 0.4562, 0.7073, 0.488], ["O", 0.0833, 0.4825, 0.8024], ["Nb", 0.6615, 0.8893, 0.3961], ["O", 0.0237, 0.6661, 0.5872], ["O", 0.0015, 0.8209, 0.2772], ["O", 0.0982, 0.3553, 0.7071], ["O", 0.7343, 0.6314, 0.398], ["O", 0.0156, 0.2231, 0.8304], ["O", 0.9553, 0.8345, 0.4253], ["Zr", 0.8833, 0.7681, 0.3434], ["O", 0.0774, 0.0466, 0.4999], ["O", 0.4258, 0.6158, 0.7018], ["Nb", 0.8053, 0.7039, 0.4647], ["O", 0.1969, 0.4572, 0.6177], ["O", 0.7343, 0.308, 0.6887], ["O", 0.9489, 0.3983, 0.6236], ["O", 0.6125, 0.2926, 0.7747], ["O", 0.4835, 0.1787, 0.392], ["O", 0.7862, 0.2024, 0.796], ["O", 0.8549, 0.3107, 0.3485], ["O", 0.9541, 0.4522, 0.5258], ["Nb", 0.7143, 0.4688, 0.8015], ["Nb", 0.3517, 0.196, 0.3488], ["Nb", 0.1045, 0.4585, 0.4695], ["Nb", 0.1501, 0.0646, 0.7314], ["O", 0.6136, 0.5351, 0.7574], ["O", 0.4767, 0.4286, 0.4166], ["O", 0.1699, 0.1531, 0.785], ["O", 0.2829, 0.9442, 0.6319], ["O", 0.4894, 0.3764, 0.3268], ["O", 0.9574, 0.0154, 0.7109], ["Nb", 0.0812, 0.5272, 0.5793], ["O", 0.1776, 0.8639, 0.5049], ["O", 0.8708, 0.5936, 0.7635], ["O", 0.7167, 0.2787, 0.4527], ["Nb", 0.577, 0.5355, 0.2492], ["O", 0.5067, 0.8698, 0.3604], ["O", 0.8509, 0.9094, 0.6197], ["Nb", 0.1185, 0.0372, 0.2863], ["Nb", 0.5164, 0.1654, 0.4568], ["Nb", 0.7721, 0.2281, 0.6348], ["O", 0.8254, 0.4231, 0.8352], ["O", 0.0931, 0.8784, 0.7485], ["O", 0.333, 0.1782, 0.5829], ["Nb", 0.119, 0.6691, 0.3922], ["Nb", 0.8107, 0.9857, 0.6755], ["Zr", 0.2633, 0.2163, 0.5274], ["O", 0.7352, 0.262, 0.5706], ["O", 0.7517, 0.0766, 0.4035], ["O", 0.5689, 0.3077, 0.5092], ["O", 0.4862, 0.9904, 0.4632], ["O", 0.8305, 0.5634, 0.4811], ["Nb", 0.9588, 0.0107, 0.557], ["O", 0.2535, 0.4704, 0.4352], ["O", 0.9898, 0.487, 0.4217], ["O", 0.2239, 0.6356, 0.349], ["O", 0.6181, 0.62, 0.4888], ["O", 0.2879, 0.0435, 0.308], ["O", 0.3831, 0.9717, 0.553], ["O", 0.9544, 0.3503, 0.9025], ["O", 0.9461, 0.7236, 0.6654], ["O", 0.0978, 0.1904, 0.5718], ["Nb", 0.4791, 0.8156, 0.7196], ["O", 0.3915, 0.7763, 0.2664], ["O", 0.3933, 0.4152, 0.23], ["O", 0.6348, 0.6681, 0.2097], ["O", 0.9922, 0.2772, 0.4508], ["O", 0.9784, 0.6628, 0.3578], ["O", 0.5358, 0.9994, 0.7413], ["O", 0.509, 0.6592, 0.3969], ["Nb", 0.7494, 0.4056, 0.5285], ["O", 0.2055, 0.8558, 0.4044], ["O", 0.0551, 0.067, 0.2273], ["O", 0.6633, 0.8514, 0.7122], ["O", 0.4754, 0.3744, 0.6702], ["O", 0.4798, 0.5982, 0.306], ["Nb", 0.8481, 0.2723, 0.4088], ["O", 0.2199, 0.2188, 0.307], ["O", 0.6704, 0.4419, 0.2302], ["Nb", 0.4039, 0.7151, 0.321], ["O", 0.3085, 0.4327, 0.7756], ["O", 0.7106, 0.6169, 0.3085], ["O", 0.9177, 0.1645, 0.6317], ["O", 0.3588, 0.7288, 0.7677], ["O", 0.4118, 0.823, 0.6587], ["O", 0.7476, 0.8487, 0.3512], ["O", 0.646, 0.5145, 0.8559], ["O", 0.3372, 0.1294, 0.4776], ["O", 0.7858, 0.1296, 0.7035], ["Nb", 0.4312, 0.5292, 0.4602], ["Zr", 0.357, 0.8167, 0.5025], ["O", 0.2022, 0.6661, 0.4588], ["Nb", 0.6392, 0.7987, 0.5263], ["O", 0.1939, 0.1903, 0.6678], ["Nb", 0.5461, 0.5432, 0.6985], ["H", 0.0018, 0.759, 0.2536], ["H", 0.0831, 0.1355, 0.2026], ["H", 0.6806, 0.3787, 0.2503], ["H", 0.328, 0.3549, 0.2536], ["H", 0.9827, 0.2978, 0.9218], ["H", 0.0688, 0.1862, 0.8147], ["H", 0.6618, 0.5056, 0.8898], ["H", 0.2813, 0.3418, 0.7864]]}, "definitions": "The barrier for holes is the channel's valence edge less the insulator's, and that for electrons is the insulator's conduction edge less the channel's. By our own rule, the glass's valence edge passes over one filled level for every 20 anions, which in oxides usually puts it 0.2 to 0.7 eV under the highest, and with nitrogen can put it further. Its conduction edge passes over up to as many empty levels that are spread over fewer than ten atoms.", "run_times": ["r²SCAN and HSE06 on the channel in our DFT code, 2 runs (3 to 12 atoms): 24 to 45 s each on 16 vCPUs (AMD EPYC, Intel Xeon).", "melt, quench and vibrations of the glass with PET-MAD, 6 runs (102 atoms): 2,192 to 2,818 s each on 4 vCPUs (AMD EPYC).", "r²SCAN relaxation of the glass in our DFT code, 6 runs (102 atoms): 332 to 921 s each on 16 vCPUs (AMD EPYC, Intel Xeon).", "levels of the glass in our DFT code, once with HSE06 and twice with dielectric-dependent PBE0, 6 runs (102 atoms): 300 to 539 s each on 16 vCPUs (AMD EPYC).", "melt and quench of the film with PET-MAD, 16 runs (131 atoms): 1,866 to 2,802 s each on 4 vCPUs (AMD EPYC).", "relaxation of the sheet on the film with PET-MAD and D3, 16 runs (167 atoms): 266 to 1,051 s each on 4 vCPUs (AMD EPYC).", "r²SCAN+rVV10 relaxation of the stack in our DFT code, 16 runs (167 atoms): 84 to 233 s each on 16 vCPUs (AMD EPYC, Intel Xeon)."]}